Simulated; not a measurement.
{"formula": "YbHgF4", "space_group": "P4/mmm", "property": "Bader charges", "method": {"name": "r²SCAN, with Bader's analysis of the density", "program": "our DFT code", "known_error": "In our tests on over 100 crystals, our DFT code's and VASP's mean charges of an element differed by 0.01 e in the median, and by about 0.3 e at most, in perchlorates, where our DFT code's match a calculation with all the electrons."}, "notes": ["A Bader charge is not an oxidation state: in a salt it's usually smaller, and in an alloy it also counts how the atoms share the space.", "Our own script averages the atoms' charges, and gives any maximum of the density on a bond between two like atoms of a non-metal or metalloid to those atoms.", "Electrons between the atoms, as in an electride, count as an atom's unless the density has a maximum there.", "The values leave out spin–orbit coupling.", "The remaining notes are on the crystal's structure and ground state.", "r²SCAN binds trivalent Yb too weakly, by about 0.6 eV for each Yb atom beyond its usual error, and divalent YbCl₂ by 0.4, in our tests against measurement. It also puts Yb's filled 4f levels too high, which narrows the gap of a compound of divalent Yb or closes it.", "r²SCAN can give a metal moments that are too large, or that the real one lacks, and can choose the wrong order."], "caution": "The crystal's structure or ground state is in some doubt; see the notes after the results.", "values": {"mean_charges_e": {"Yb": 2.18, "Hg": 0.98, "F": -0.79}, "mean_basin_volumes_Å3": {"Yb": 12.5, "Hg": 22.5, "F": 13.2}}, "structure": {"cell": {"a": 3.826, "c": 6.004}, "sites": [["Yb", "1a", 0, 0, 0], ["Hg", "1d", 0.5, 0.5, 0.5], ["F", "4i", 0, 0.5, 0.2122]], "relaxed_in": "r²SCAN", "starting_structure": "a calculated one from the Open Quantum Materials Database"}, "ground_state": {"method": "r²SCAN", "program": "our DFT code", "energy_above_hull_meV_per_atom": 185, "magnetic_order": "ferromagnetic", "kind_of_order_is_decided_in_this_method": false}, "notes_on_the_results": {"notes": ["The remaining notes are on the crystal's structure and ground state.", "The magnetic order is undecided, since the lowest states are too close to rank with confidence.", "With an open 4f shell on Yb, the crystal may really have a gap: in our tests r²SCAN left none in NaYbS₂, to which HSE06 gave 2.2 eV."]}, "run_times": {"this_property": ["Our DFT code, r²SCAN single point with Bader charges (6 atoms, 968 k-points, spin-polarised): 69 s on 4 vCPUs (Intel Xeon)."]}}